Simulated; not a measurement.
{"formula": "Sm4Mg3Co2", "space_group": "P2/m", "property": "orbital make-up of the electronic states", "method": {"name": "r²SCAN, with Löwdin's projections of the states", "program": "our DFT code", "known_error": "In our tests on 61 crystals, our DFT code and VASP agreed within 0.05 eV on a centre and 1 point on a share nine times in ten, but another choice of orbitals often changes a share by 10 to 60% of itself, and typically moves a centre by 0.1 eV, or by 0.3 for an early metal's d and 0.7 for a metal's p."}, "notes": ["Our DFT code projects the states on free atoms' orbitals, made orthogonal by Löwdin's method, and our own script averages over energy, so counts and shares are approximate.", "A shell's centre is the mean energy of the middle 80% of its filled states, over all its element's atoms, and its marks are the means around their 10% and 90% points. Its count includes its share of the bonds, so a formally empty shell has one too.", "Energies are from the Fermi level, and states are counted down to −12 eV, or −17 for Sm 5d. A shell may have gaps between its marks, so its centre is a mean and needn't be a level. Weight in a distant band can pull a mark far out, and the centre too.", "Densities of states are of both spins, and are converged to about 5%, except beside narrow peaks and in dips. Those at the Fermi level are averaged over about 0.1 eV, so beside a steep edge they take in its tail.", "The rest of the states lies in shells that aren't named, such as most elements' outer s, or in no orbital, as between the atoms. Most metals' empty p shells aren't projected on, so their neighbours' counts and shares take in part of that weight.", "The d shell of Sm is wide enough to take in part of the neighbours' states, so its weight in the filled states and at the Fermi level can be too high.", "The remaining notes are on the crystal's structure and ground state.", "Sm is calculated as trivalent, with its 4f electrons held in the core, so their moment and levels are left out. Its PAW file is pslibrary's, regenerated with an added f projector that was set by agreement with VASP.", "r²SCAN puts the magnetic metals Cr, Fe and Co too low in energy beside many of their compounds, so one that has been made can seem unstable, most of all where that element is among its competing phases.", "r²SCAN can give a metal moments that are too large, or that the real one lacks, and can choose the wrong order."], "caution": "The crystal's structure or ground state is in some doubt; see the notes after the results.", "structure": {"cell": {"a": 7.696, "b": 3.686, "c": 8.446, "beta": 109.19}, "sites": [["Sm", "2m", 0.093, 0, 0.7216], ["Sm", "2m", 0.393, 0, 0.1809], ["Mg", "1b", 0, 0.5, 0], ["Mg", "2n", 0.2967, 0.5, 0.5022], ["Co", "2n", 0.3531, 0.5, 0.8993]], "relaxed_in": "r²SCAN", "starting_structure": "a calculated one from the Materials Project"}, "values": {"filled_shells": {"Sm 5d": {"electrons_per_atom": 2.6, "centre_eV": -1.5, "lower_mark_eV": -3.2, "upper_mark_eV": -0.3}, "Co 3d": {"electrons_per_atom": 7.9, "centre_eV": -1.93, "lower_mark_eV": -3.1, "upper_mark_eV": -0.8}}, "states_at_the_fermi_level_per_eV_per_atom": 0.76, "mean_states_per_eV_per_atom_in_ranges_from_the_fermi_level": {"−1.5 to 0 eV": 0.97, "−0.3 to 0 eV": 0.77, "0 to 0.3 eV": 0.85, "0 to 1.5 eV": 0.79}, "shares_at_the_fermi_level_percent": {"Sm 5d": 59, "Co 3d": 13, "the rest": 28}, "states_at_the_fermi_level_per_eV_per_atom_of_its_element": {"Sm 5d": 1.0, "Co 3d": 0.46}}, "ground_state": {"method": "r²SCAN", "program": "our DFT code", "energy_above_hull_meV_per_atom": 18, "magnetic_order_without_4f_moments": "antiferromagnetic", "kind_of_order_is_decided_in_this_method": false}, "notes_on_the_results": {"notes": ["Within 1.5 eV of the Fermi level the density of states, per eV and atom and averaged over about 0.1 eV, is highest (1.32) at −1.30 eV. It stays above half of that from −2.78 to +0.68 eV, which reaches beyond those 1.5 eV. Within 1.5 eV of the Fermi level it is lowest (0.60) at +0.75 eV.", "The remaining notes are on the crystal's structure and ground state.", "The magnetic order is undecided, since the lowest states are too close to rank with confidence."]}, "run_times": {"this_property": ["Our DFT code, r²SCAN single point with density of states (18 atoms, 150 k-points, 810-point k-mesh for the density of states, spin-polarised): 2.7 min on 16 vCPUs (AMD EPYC)."]}}